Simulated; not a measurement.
{"series": "on α-cristobalite SiO₂(101) with 4.9 single silanols per nm²: first SiH(NMe₂)₃ binds at O–H and loses NMe₂ as HNMe₂; and in this step a molecule puts one oxygen into the grafted atom's bond to H", "what_changes": "the molecule", "about": "These values are gathered from the members' own records, and the series may have further members that aren't given here. A pair of members is compared in the methods that have both. The methods disagree on it if two put it in opposite orders, each by more than any stated margin, and it's otherwise too close to tell if one is within that margin. Signs are counted likewise. A percentage is null where the mean size is within the margin. Agreement between methods doesn't show that they're right.", "quantities": [{"quantity": "the barrier from the lowest earlier minimum on the surface to the saddle, in eV", "methods_and_checks": ["Plane-wave PAW DFT on slabs in the DFT code, with no zero-point terms. A learned potential proposed the structures, r²SCAN+rVV10 converged them, and any other method is a single point on those. This sort of step hasn't been checked against measurements. Where 17 of our saddles' energies from the gas were set against experiments, mostly for small molecules on silicon and metals, r²SCAN+rVV10 was off by 0.38 eV on average (70% of their mean size), and too low in 16. On the same structures the error was 0.30 eV (55%) in rev-vdW-DF2, 0.28 eV (51%) in RPBE. RPBE has no dispersion term, so can put a state that dispersion binds, as it does a large adsorbed molecule, far too high. The methods' agreement is therefore also counted without it. A value “on a cluster” is a hybrid's on the slab, corrected to the named method on a cluster that is cut from it, and so isn't independent of that hybrid's."], "members": [{"member": "H₂O₂", "r²SCAN+rVV10": 0.88, "CCSD(T) on a cluster": 1.34, "HSE06-D3(BJ)": 1.23, "rev-vdW-DF2": 0.73, "RPBE": 0.67, "ωB97M-V": 1.6}, {"member": "N₂O", "r²SCAN+rVV10": 2.07, "CCSD(T) on a cluster": 2.29, "HSE06-D3(BJ)": 2.25, "rev-vdW-DF2": 1.91, "RPBE": 1.71, "ωB97M-V": 2.29}], "agreement": {"margin": 0.03, "all methods but CCSD(T) on a cluster and RPBE": {"on_each_member's_sign": {"agree": 2, "disagree": 0}, "on_each_pair's_order": {"agree": 1, "disagree": 0}}, "all methods": {"on_each_member's_sign": {"agree": 2, "disagree": 0}, "on_each_pair's_order": {"agree": 1, "disagree": 0}}, "HSE06-D3(BJ) against r²SCAN+rVV10": {"on_each_member's_sign": {"agree": 2, "disagree": 0}, "on_each_pair's_order": {"agree": 1, "disagree": 0}, "mean_difference": 0.265, "mean_absolute_difference_as_percent_of_the_mean_size": 18.0, "mean_absolute_difference_in_changes_between_members_as_percent_of_their_mean_size": 14.3}, "rev-vdW-DF2 against r²SCAN+rVV10": {"on_each_member's_sign": {"agree": 2, "disagree": 0}, "on_each_pair's_order": {"agree": 1, "disagree": 0}, "mean_difference": -0.155, "mean_absolute_difference_as_percent_of_the_mean_size": 10.5, "mean_absolute_difference_in_changes_between_members_as_percent_of_their_mean_size": 0.8}, "ωB97M-V against r²SCAN+rVV10": {"on_each_member's_sign": {"agree": 2, "disagree": 0}, "on_each_pair's_order": {"agree": 1, "disagree": 0}, "mean_difference": 0.47, "mean_absolute_difference_as_percent_of_the_mean_size": 31.9, "mean_absolute_difference_in_changes_between_members_as_percent_of_their_mean_size": 42.0}, "CCSD(T) on a cluster against r²SCAN+rVV10": {"on_each_member's_sign": {"agree": 2, "disagree": 0}, "on_each_pair's_order": {"agree": 1, "disagree": 0}, "mean_difference": 0.34, "mean_absolute_difference_as_percent_of_the_mean_size": 23.1, "mean_absolute_difference_in_changes_between_members_as_percent_of_their_mean_size": 20.2}, "RPBE against r²SCAN+rVV10": {"on_each_member's_sign": {"agree": 2, "disagree": 0}, "on_each_pair's_order": {"agree": 1, "disagree": 0}, "mean_difference": -0.285, "mean_absolute_difference_as_percent_of_the_mean_size": 19.3, "mean_absolute_difference_in_changes_between_members_as_percent_of_their_mean_size": 12.6}}}, {"quantity": "the largest rise on the whole way from the reactants to the products, any desorption included, in eV", "methods_and_checks": ["Plane-wave PAW DFT on slabs in the DFT code, with no zero-point terms. A learned potential proposed the structures, r²SCAN+rVV10 converged them, and any other method is a single point on those. This sort of step hasn't been checked against measurements. Where 17 of our saddles' energies from the gas were set against experiments, mostly for small molecules on silicon and metals, r²SCAN+rVV10 was off by 0.38 eV on average (70% of their mean size), and too low in 16. On the same structures the error was 0.30 eV (55%) in rev-vdW-DF2, 0.28 eV (51%) in RPBE. RPBE has no dispersion term, so can put a state that dispersion binds, as it does a large adsorbed molecule, far too high. The methods' agreement is therefore also counted without it. A value “on a cluster” is a hybrid's on the slab, corrected to the named method on a cluster that is cut from it, and so isn't independent of that hybrid's."], "members": [{"member": "H₂O₂", "r²SCAN+rVV10": 0.88, "CCSD(T) on a cluster": 1.34, "HSE06-D3(BJ)": 1.23, "rev-vdW-DF2": 0.73, "RPBE": 0.67, "ωB97M-V": 1.6}, {"member": "N₂O", "r²SCAN+rVV10": 2.07, "CCSD(T) on a cluster": 2.29, "HSE06-D3(BJ)": 2.25, "rev-vdW-DF2": 1.91, "RPBE": 1.86, "ωB97M-V": 2.29}], "agreement": {"margin": 0.03, "all methods but CCSD(T) on a cluster and RPBE": {"on_each_member's_sign": {"agree": 2, "disagree": 0}, "on_each_pair's_order": {"agree": 1, "disagree": 0}}, "all methods": {"on_each_member's_sign": {"agree": 2, "disagree": 0}, "on_each_pair's_order": {"agree": 1, "disagree": 0}}, "HSE06-D3(BJ) against r²SCAN+rVV10": {"on_each_member's_sign": {"agree": 2, "disagree": 0}, "on_each_pair's_order": {"agree": 1, "disagree": 0}, "mean_difference": 0.265, "mean_absolute_difference_as_percent_of_the_mean_size": 18.0, "mean_absolute_difference_in_changes_between_members_as_percent_of_their_mean_size": 14.3}, "rev-vdW-DF2 against r²SCAN+rVV10": {"on_each_member's_sign": {"agree": 2, "disagree": 0}, "on_each_pair's_order": {"agree": 1, "disagree": 0}, "mean_difference": -0.155, "mean_absolute_difference_as_percent_of_the_mean_size": 10.5, "mean_absolute_difference_in_changes_between_members_as_percent_of_their_mean_size": 0.8}, "ωB97M-V against r²SCAN+rVV10": {"on_each_member's_sign": {"agree": 2, "disagree": 0}, "on_each_pair's_order": {"agree": 1, "disagree": 0}, "mean_difference": 0.47, "mean_absolute_difference_as_percent_of_the_mean_size": 31.9, "mean_absolute_difference_in_changes_between_members_as_percent_of_their_mean_size": 42.0}, "CCSD(T) on a cluster against r²SCAN+rVV10": {"on_each_member's_sign": {"agree": 2, "disagree": 0}, "on_each_pair's_order": {"agree": 1, "disagree": 0}, "mean_difference": 0.34, "mean_absolute_difference_as_percent_of_the_mean_size": 23.1, "mean_absolute_difference_in_changes_between_members_as_percent_of_their_mean_size": 20.2}, "RPBE against r²SCAN+rVV10": {"on_each_member's_sign": {"agree": 2, "disagree": 0}, "on_each_pair's_order": {"agree": 1, "disagree": 0}, "mean_difference": -0.21, "mean_absolute_difference_as_percent_of_the_mean_size": 14.2, "mean_absolute_difference_in_changes_between_members_as_percent_of_their_mean_size": 0.0}}}, {"quantity": "the saddle's energy from the gas, in eV", "methods_and_checks": ["Plane-wave PAW DFT on slabs in the DFT code, with no zero-point terms. A learned potential proposed the structures, r²SCAN+rVV10 converged them, and any other method is a single point on those. This sort of step hasn't been checked against measurements. Where 17 of our saddles' energies from the gas were set against experiments, mostly for small molecules on silicon and metals, r²SCAN+rVV10 was off by 0.38 eV on average (70% of their mean size), and too low in 16. On the same structures the error was 0.30 eV (55%) in rev-vdW-DF2, 0.28 eV (51%) in RPBE. RPBE has no dispersion term, so can put a state that dispersion binds, as it does a large adsorbed molecule, far too high. The methods' agreement is therefore also counted without it. A value “on a cluster” is a hybrid's on the slab, corrected to the named method on a cluster that is cut from it, and so isn't independent of that hybrid's."], "members": [{"member": "H₂O₂", "r²SCAN+rVV10": 0.12, "CCSD(T) on a cluster": 0.6, "HSE06-D3(BJ)": 0.55, "rev-vdW-DF2": 0.07, "RPBE": 0.5, "ωB97M-V": 0.86}, {"member": "N₂O", "r²SCAN+rVV10": 1.73, "CCSD(T) on a cluster": 1.94, "HSE06-D3(BJ)": 1.94, "rev-vdW-DF2": 1.62, "RPBE": 1.86, "ωB97M-V": 1.93}], "agreement": {"margin": 0.03, "all methods but CCSD(T) on a cluster and RPBE": {"on_each_member's_sign": {"agree": 2, "disagree": 0}, "on_each_pair's_order": {"agree": 1, "disagree": 0}}, "all methods": {"on_each_member's_sign": {"agree": 2, "disagree": 0}, "on_each_pair's_order": {"agree": 1, "disagree": 0}}, "HSE06-D3(BJ) against r²SCAN+rVV10": {"on_each_member's_sign": {"agree": 2, "disagree": 0}, "on_each_pair's_order": {"agree": 1, "disagree": 0}, "mean_difference": 0.32, "mean_absolute_difference_as_percent_of_the_mean_size": 34.6, "mean_absolute_difference_in_changes_between_members_as_percent_of_their_mean_size": 13.7}, "rev-vdW-DF2 against r²SCAN+rVV10": {"on_each_member's_sign": {"agree": 2, "disagree": 0}, "on_each_pair's_order": {"agree": 1, "disagree": 0}, "mean_difference": -0.08, "mean_absolute_difference_as_percent_of_the_mean_size": 8.6, "mean_absolute_difference_in_changes_between_members_as_percent_of_their_mean_size": 3.7}, "ωB97M-V against r²SCAN+rVV10": {"on_each_member's_sign": {"agree": 2, "disagree": 0}, "on_each_pair's_order": {"agree": 1, "disagree": 0}, "mean_difference": 0.47, "mean_absolute_difference_as_percent_of_the_mean_size": 50.8, "mean_absolute_difference_in_changes_between_members_as_percent_of_their_mean_size": 33.5}, "CCSD(T) on a cluster against r²SCAN+rVV10": {"on_each_member's_sign": {"agree": 2, "disagree": 0}, "on_each_pair's_order": {"agree": 1, "disagree": 0}, "mean_difference": 0.345, "mean_absolute_difference_as_percent_of_the_mean_size": 37.3, "mean_absolute_difference_in_changes_between_members_as_percent_of_their_mean_size": 16.8}, "RPBE against r²SCAN+rVV10": {"on_each_member's_sign": {"agree": 2, "disagree": 0}, "on_each_pair's_order": {"agree": 1, "disagree": 0}, "mean_difference": 0.255, "mean_absolute_difference_as_percent_of_the_mean_size": 27.6, "mean_absolute_difference_in_changes_between_members_as_percent_of_their_mean_size": 15.5}}}, {"quantity": "the adsorption energy, in eV", "methods_and_checks": ["Plane-wave PAW DFT on slabs in the DFT code, with no zero-point terms. A learned potential proposed the structures, r²SCAN+rVV10 converged them, and any other method is a single point on those. This sort of step hasn't been checked against measurements. Where 17 of our saddles' energies from the gas were set against experiments, mostly for small molecules on silicon and metals, r²SCAN+rVV10 was off by 0.38 eV on average (70% of their mean size), and too low in 16. On the same structures the error was 0.30 eV (55%) in rev-vdW-DF2, 0.28 eV (51%) in RPBE. RPBE has no dispersion term, so can put a state that dispersion binds, as it does a large adsorbed molecule, far too high. The methods' agreement is therefore also counted without it. A value “on a cluster” is a hybrid's on the slab, corrected to the named method on a cluster that is cut from it, and so isn't independent of that hybrid's."], "members": [{"member": "H₂O₂", "r²SCAN+rVV10": -0.76, "CCSD(T) on a cluster": -0.74, "HSE06-D3(BJ)": -0.68, "rev-vdW-DF2": -0.65, "RPBE": -0.16, "ωB97M-V": -0.74}, {"member": "N₂O", "r²SCAN+rVV10": -0.35, "CCSD(T) on a cluster": -0.36, "HSE06-D3(BJ)": -0.31, "rev-vdW-DF2": -0.28, "RPBE": 0.15, "ωB97M-V": -0.36}], "agreement": {"margin": 0.03, "all methods but CCSD(T) on a cluster and RPBE": {"on_each_member's_sign": {"agree": 2, "disagree": 0}, "on_each_pair's_order": {"agree": 1, "disagree": 0}}, "all methods": {"on_each_member's_sign": {"agree": 1, "disagree": 1}, "on_each_pair's_order": {"agree": 1, "disagree": 0}}, "HSE06-D3(BJ) against r²SCAN+rVV10": {"on_each_member's_sign": {"agree": 2, "disagree": 0}, "on_each_pair's_order": {"agree": 1, "disagree": 0}, "mean_difference": 0.06, "mean_absolute_difference_as_percent_of_the_mean_size": 10.8, "mean_absolute_difference_in_changes_between_members_as_percent_of_their_mean_size": 9.8}, "rev-vdW-DF2 against r²SCAN+rVV10": {"on_each_member's_sign": {"agree": 2, "disagree": 0}, "on_each_pair's_order": {"agree": 1, "disagree": 0}, "mean_difference": 0.09, "mean_absolute_difference_as_percent_of_the_mean_size": 16.2, "mean_absolute_difference_in_changes_between_members_as_percent_of_their_mean_size": 9.8}, "ωB97M-V against r²SCAN+rVV10": {"on_each_member's_sign": {"agree": 2, "disagree": 0}, "on_each_pair's_order": {"agree": 1, "disagree": 0}, "mean_difference": 0.005, "mean_absolute_difference_as_percent_of_the_mean_size": 2.7, "mean_absolute_difference_in_changes_between_members_as_percent_of_their_mean_size": 7.3}, "CCSD(T) on a cluster against r²SCAN+rVV10": {"on_each_member's_sign": {"agree": 2, "disagree": 0}, "on_each_pair's_order": {"agree": 1, "disagree": 0}, "mean_difference": 0.005, "mean_absolute_difference_as_percent_of_the_mean_size": 2.7, "mean_absolute_difference_in_changes_between_members_as_percent_of_their_mean_size": 7.3}, "RPBE against r²SCAN+rVV10": {"on_each_member's_sign": {"agree": 1, "disagree": 1}, "on_each_pair's_order": {"agree": 1, "disagree": 0}, "mean_difference": 0.55, "mean_absolute_difference_as_percent_of_the_mean_size": 99.1, "mean_absolute_difference_in_changes_between_members_as_percent_of_their_mean_size": 24.4}}}, {"quantity": "the reaction energy, in eV", "methods_and_checks": ["Plane-wave PAW DFT on slabs in the DFT code, with no zero-point terms. A learned potential proposed the structures, r²SCAN+rVV10 converged them, and any other method is a single point on those. This sort of step hasn't been checked against measurements. Where 17 of our saddles' energies from the gas were set against experiments, mostly for small molecules on silicon and metals, r²SCAN+rVV10 was off by 0.38 eV on average (70% of their mean size), and too low in 16. On the same structures the error was 0.30 eV (55%) in rev-vdW-DF2, 0.28 eV (51%) in RPBE. RPBE has no dispersion term, so can put a state that dispersion binds, as it does a large adsorbed molecule, far too high. The methods' agreement is therefore also counted without it. A value “on a cluster” is a hybrid's on the slab, corrected to the named method on a cluster that is cut from it, and so isn't independent of that hybrid's."], "members": [{"member": "H₂O₂", "r²SCAN+rVV10": -4.76, "HSE06-D3(BJ)": -4.75, "rev-vdW-DF2": -4.45, "RPBE": -4.42, "ωB97M-V": -4.82}, {"member": "N₂O", "r²SCAN+rVV10": -4.2, "HSE06-D3(BJ)": -4.28, "rev-vdW-DF2": -3.87, "RPBE": -3.7, "ωB97M-V": -4.81}], "agreement": {"margin": 0.03, "all methods but RPBE": {"on_each_member's_sign": {"agree": 2, "disagree": 0}, "on_each_pair's_order": {"agree": 0, "disagree": 0, "too_close_to_tell": 1}}, "all methods": {"on_each_member's_sign": {"agree": 2, "disagree": 0}, "on_each_pair's_order": {"agree": 0, "disagree": 0, "too_close_to_tell": 1}}, "HSE06-D3(BJ) against r²SCAN+rVV10": {"on_each_member's_sign": {"agree": 2, "disagree": 0}, "on_each_pair's_order": {"agree": 1, "disagree": 0}, "mean_difference": -0.035, "mean_absolute_difference_as_percent_of_the_mean_size": 1.0, "mean_absolute_difference_in_changes_between_members_as_percent_of_their_mean_size": 16.1}, "rev-vdW-DF2 against r²SCAN+rVV10": {"on_each_member's_sign": {"agree": 2, "disagree": 0}, "on_each_pair's_order": {"agree": 1, "disagree": 0}, "mean_difference": 0.32, "mean_absolute_difference_as_percent_of_the_mean_size": 7.1, "mean_absolute_difference_in_changes_between_members_as_percent_of_their_mean_size": 3.6}, "ωB97M-V against r²SCAN+rVV10": {"on_each_member's_sign": {"agree": 2, "disagree": 0}, "on_each_pair's_order": {"agree": 0, "disagree": 0, "too_close_to_tell": 1}, "mean_difference": -0.335, "mean_absolute_difference_as_percent_of_the_mean_size": 7.5, "mean_absolute_difference_in_changes_between_members_as_percent_of_their_mean_size": 98.2}, "RPBE against r²SCAN+rVV10": {"on_each_member's_sign": {"agree": 2, "disagree": 0}, "on_each_pair's_order": {"agree": 1, "disagree": 0}, "mean_difference": 0.42, "mean_absolute_difference_as_percent_of_the_mean_size": 9.4, "mean_absolute_difference_in_changes_between_members_as_percent_of_their_mean_size": 28.6}}}]}